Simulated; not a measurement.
{"formula": "K2Pr4O2Cl9", "space_group": "P2_1/m", "property": "electric field gradients and quadrupole couplings", "method": {"name": "r²SCAN+rVV10", "program": "our DFT code", "known_error": "In our tests on 74 crystals, none a known magnet or with a U, 83 quadrupole couplings lay typically 10% from the measured ones, but small ones can be far off, and in four salts with nearly degenerate d orbitals Fe's Mössbauer splittings were mostly 1.6 to 3 times too large."}, "notes": ["The gradients are for atoms at rest. Vzz is the tensor's principal value of largest size. A coupling is the size of eQVzz/h, for the isotope's tabulated quadrupole moment Q (Stone, IAEA, INDC(NDS)-0833, 2021). A site's number counts its element's sites in the structure's order.", "The gradients are those of the magnetic state, whose order, uneven filling of the orbitals or slight distortion can give a site a gradient or an asymmetry that the structure's symmetry forbids. Where it makes a site's atoms differ, the largest is given. An NQR line leaves out the hyperfine field of that order, which would split it.", "Any hyperfine field from the 4f moments of Pr is left out.", "The remaining notes are on the crystal's structure and ground state.", "Pr is calculated as trivalent, with its 4f electrons held in the core, so their moment and levels are left out. Its PAW file is pslibrary's, regenerated with an added f projector that was set by agreement with VASP.", "Pr's filled 4f level can really lie above the anions' bands, and narrow the gap greatly.", "r²SCAN+rVV10 can choose the wrong magnetic order, or give one to a crystal that really has none."], "caution": "Some of these results are doubtful; see the notes after them.", "values": {"sites": {"K": {"Vzz_1e21_V_per_m2": 2.31, "asymmetry": 0.5, "isotope": "39K", "quadrupole_coupling_size_MHz": 3.37, "highest_NQR_line_MHz": 1.76}, "Pr1": {"Vzz_1e21_V_per_m2": null}, "Pr2": {"Vzz_1e21_V_per_m2": null}, "Pr3": {"Vzz_1e21_V_per_m2": null}, "O": {"Vzz_1e21_V_per_m2": 1.16, "asymmetry": 0.54, "isotope": "17O", "quadrupole_coupling_size_MHz": 0.718, "highest_NQR_line_MHz": 0.205}, "Cl1": {"Vzz_1e21_V_per_m2": -1.91, "asymmetry": 0.97, "isotope": "35Cl", "quadrupole_coupling_size_MHz": 3.77, "highest_NQR_line_MHz": 2.16}, "Cl2": {"Vzz_1e21_V_per_m2": 1.78, "asymmetry": 0.98, "isotope": "35Cl", "quadrupole_coupling_size_MHz": 3.51, "highest_NQR_line_MHz": 2.02}, "Cl3": {"Vzz_1e21_V_per_m2": 4.16, "asymmetry": 0.52, "Vzz_axis": "along c (towards a neighbouring Pr)", "isotope": "35Cl", "quadrupole_coupling_size_MHz": 8.21, "highest_NQR_line_MHz": 4.29}, "Cl4": {"Vzz_1e21_V_per_m2": 4.72, "asymmetry": 0.94, "Vzz_axis": "at 38° to its shortest bond (to Pr)", "isotope": "35Cl", "quadrupole_coupling_size_MHz": 9.32, "highest_NQR_line_MHz": 5.3}, "Cl5": {"Vzz_1e21_V_per_m2": -4.49, "asymmetry": 0.49, "Vzz_axis": "at 77° to its shortest bond (to Pr)", "isotope": "35Cl", "quadrupole_coupling_size_MHz": 8.88, "highest_NQR_line_MHz": 4.61}, "Cl6": {"Vzz_1e21_V_per_m2": 2.67, "asymmetry": 0.49, "Vzz_axis": "along b", "isotope": "35Cl", "quadrupole_coupling_size_MHz": 5.28, "highest_NQR_line_MHz": 2.74}}}, "structure": {"cell": {"a": 8.339, "b": 11.362, "c": 9.433, "beta": 104.71}, "sites": [["K", "4f", 0.2424, 0.0547, 0.4454], ["Pr", "2e", 0.6145, 0.25, 0.2167], ["Pr", "2e", 0.6205, 0.25, 0.8385], ["Pr", "4f", 0.2799, 0.0435, 0.9529], ["O", "4f", 0.4526, 0.6218, 0.9889], ["Cl", "2e", 0.2464, 0.25, 0.1374], ["Cl", "2e", 0.2484, 0.25, 0.7502], ["Cl", "2e", 0.6014, 0.25, 0.5233], ["Cl", "4f", 0.1015, 0.5912, 0.13], ["Cl", "4f", 0.1196, 0.5845, 0.6895], ["Cl", "4f", 0.4907, 0.501, 0.2775]], "relaxed_in": "r²SCAN+rVV10", "starting_structure": "a measured one from the Crystallography Open Database"}, "ground_state": {"method": "r²SCAN+rVV10", "program": "our DFT code", "energy_above_hull_meV_per_atom": 46, "magnetic_order_without_4f_moments": "ferromagnetic", "kind_of_order_is_decided_in_this_method": false}, "notes_on_the_results": {"notes": ["In 10²¹ V/m², Vzz comes out as −12.7 (asymmetry 0.77) at Pr1, −12.5 (asymmetry 0.79) at Pr2 and +14.1 (asymmetry 0.45) at Pr3. That isn't given as a value, since the 4f electrons are frozen as a round shell, which leaves out their own gradient.", "By Löwdin's projections, Cl3's p orbital along the axis of Vzz holds 1.78 electrons, and the two across it 1.91 each on average; Cl4's p orbital along the axis of Vzz holds 1.78 electrons, and the two across it 1.87 each on average; Cl5's p orbital along the axis of Vzz holds 1.92 electrons, and the two across it 1.83 each on average. These counts move charge from anions to cations, so they compare only between sites with like neighbours, and to about 0.03 electron. In our tests an imbalance of under 0.2 electron followed the gradient poorly.", "Where the asymmetry is near 1, Vzz's sign and axis say little.", "The remaining notes are on the crystal's structure and ground state.", "The magnetic order is undecided, since a rougher run with opposed spins, which are slight within the atomic spheres, ended near or below parallel spins and wasn't followed up.", "Where a spin is spread over several atoms, as here, the gap in r²SCAN+rVV10 was typically about half of HSE06's in our tests."]}, "run_times": {"this_property": ["Our DFT code, r²SCAN+rVV10 single point with electric field gradients (34 atoms, 48 k-points, spin-polarised): 88 s on 16 vCPUs (AMD EPYC).", "Our DFT code, r²SCAN+rVV10 single point (34 atoms, 48 k-points, spin-polarised): 1.9 min on 16 vCPUs (AMD EPYC).", "Together these used 54 vCPU-minutes."]}}